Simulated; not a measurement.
{"formula": "C13H12AgN3S2", "space_group": "P-1", "property": "effective masses", "method": {"name": "r²SCAN+rVV10 without spin–orbit coupling or phonons, as the bare bands' conductivity masses, averaged over each edge's carriers at 300 K", "program": "The DFT code and BoltzTraP2 26.3.1"}, "notes": ["A carrier's mass is the harmonic mean over directions.", "The distance to the next band is the least at one k-point, among the states within 0.1 eV of the edge.", "Values are capped at 50 mₑ. A heavier mass is only rough, and the interpolation's noise can make it far too light.", "Coordinates of k are in the reciprocal axes of the conventional cell.", "The remaining notes are on the crystal's structure and ground state.", "r²SCAN+rVV10 puts Cu's and Ag's filled d levels too high, so such a compound's gap is typically 0.6 to 1.1 eV too narrow, and can close."], "caution": "Some of these results are doubtful; see the notes after them.", "values": {"electron_mass_mₑ": 3.4, "electron_masses_by_direction_mₑ": {"at 9° from the normal to the ac plane": 1.5, "at 9° from a": 4.9, "normal to the ab plane": "over 50"}, "electron_density_of_states_mass_mₑ": 4.3, "effective_density_of_conduction_states_at_300_K_per_cm3": 2.2e+20, "conduction_bottom_at": "zone-boundary point k = (0, 0, 0.5)", "distance_to_the_next_conduction_band_eV": 0.15, "hole_mass_mₑ": 6.4, "hole_masses_by_direction_mₑ": {"at 4° from b": 2.4, "at 12° from the normal to the bc plane": 20, "at 2° from the normal to the ab plane": "over 50"}, "hole_density_of_states_mass_mₑ": 6.3, "effective_density_of_valence_states_at_300_K_per_cm3": 4e+20, "valence_top_at": "zone-boundary point k = (0.5, 0.5, 0)", "distance_to_the_next_valence_band_eV": 0.01}, "structure": {"cell": {"a": 7.679, "b": 8.263, "c": 11.807, "alpha": 81.99, "beta": 75.19, "gamma": 65.49}, "sites": [["Ag", "2i", 0.2287, 0.3313, 0.2231], ["C", "2i", 0.0592, 0.2886, 0.8894], ["C", "2i", 0.081, 0.7429, 0.5637], ["C", "2i", 0.0567, 0.7849, 0.8792], ["C", "2i", 0.1018, 0.7581, 0.0755], ["C", "2i", 0.1536, 0.2969, 0.9725], ["C", "2i", 0.1572, 0.4427, 0.5756], ["C", "2i", 0.1593, 0.7967, 0.9566], ["C", "2i", 0.2114, 0.7612, 0.1627], ["C", "2i", 0.2232, 0.7277, 0.4613], ["C", "2i", 0.302, 0.4152, 0.4739], ["C", "2i", 0.3353, 0.5611, 0.4138], ["C", "2i", 0.3691, 0.993, 0.6883], ["C", "2i", 0.4863, 0.5401, 0.3022], ["N", "2i", 0.0466, 0.6038, 0.6206], ["N", "2i", 0.0962, 0.263, 0.0869], ["N", "2i", 0.2423, 0.9984, 0.6475], ["H", "2i", -0.008, 0.8716, 0.6018], ["H", "2i", 0.1141, 0.7969, 0.249], ["H", "2i", 0.1126, 0.3169, 0.798], ["H", "2i", 0.127, 0.3306, 0.6211], ["H", "2i", 0.0972, 0.8173, 0.7866], ["H", "2i", 0.2495, 0.844, 0.4211], ["H", "2i", 0.2856, 0.8522, 0.1339], ["H", "2i", 0.279, 0.3339, 0.9472], ["H", "2i", 0.2809, 0.8381, 0.9242], ["H", "2i", 0.3876, 0.2813, 0.4429], ["H", "2i", 0.3897, 0.5883, 0.698], ["H", "2i", 0.5384, 0.6474, 0.2871], ["S", "2i", 0.4001, 0.5358, 0.1719], ["S", "2i", 0.4586, 1.0075, 0.2523]], "relaxed_in": "r²SCAN+rVV10", "starting_structure": "a measured one from the Crystallography Open Database"}, "ground_state": {"method": "r²SCAN+rVV10", "program": "dft", "energy_above_hull_meV_per_atom": 231, "magnetic_order": "none"}, "notes_on_the_results": {"notes": ["Electrons, whose edge lies at the zone-boundary point k = (0, 0, 0.5): 1.47 mₑ at 9° from the normal to the ac plane, 4.93 at 9° from a and 110 normal to the ab plane, with a harmonic mean of 3.37. Their density-of-states mass, with all bands and valleys, is 4.30 mₑ. At the edge's own wavevector, the next band lies 0.23 eV higher. Among the states within 0.1 eV of the edge, that vertical distance falls to about 0.15 eV.", "Holes, whose edge lies at the zone-boundary point k = (0.5, 0.5, 0): 2.44 mₑ at 4° from b, 19.7 at 12° from the normal to the bc plane and 120 at 2° from the normal to the ab plane, with a harmonic mean of 6.40. Their density-of-states mass, with all bands and valleys, is 6.30 mₑ. At the edge's own wavevector, the next band lies 0.11 eV lower. Among the states within 0.1 eV of the edge, that vertical distance falls to about 0.01 eV.", "HSE06 puts the valence top at zone-boundary point k = (0.5, 0.5, 0.5), so the holes' masses may differ from these.", "The remaining notes are on the crystal's structure and ground state.", "The crystal's relaxation moved far from the starting structure.", "Its volume ends 9% smaller than in the measured structure from which it began. The calculation leaves out thermal and zero-point expansion."], "on_the_method": {"known_error": "We have no test on bands as narrow as its electrons' and holes', whose masses depend strongly on the functional, and whose real carriers often hop as small polarons."}}, "run_times": {"this_property": ["r²SCAN+rVV10 single point with band energies, 5 runs (62 atoms, 18 k-points): from 12 s (bands at 1 k-point) to 87 s (bands at 320 k-points) on 16 vCPUs (AMD EPYC), summing to 4.3 min.", "BoltzTraP2, band interpolation and Boltzmann transport (62 atoms, 7 bands, 297 irreducible k-points): 3 s on 4 vCPUs (Intel Xeon).", "Together these used 68 vCPU-minutes."]}}